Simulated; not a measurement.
{"formula": "Zn(OH)2", "space_group": "P2_12_12_1", "property": "infrared spectrum", "method": {"name": "r²SCAN, from the harmonic vibrations at Γ and the Born charges", "program": "dft", "known_error": "In our tests of r²SCAN on 200 measured infrared and Raman lines of 41 crystals, half of the frequencies were within 1.6% and nine in ten within 7%, soft ones worst, but no intensity was compared with a measurement."}, "notes": ["By symmetry, the optical modes are 15A, seen in Raman spectra alone; and 14B1 + 14B2 + 14B3, seen in both Raman and infrared spectra.", "Only a few kinds of bond are examined in naming a mode's motion, so it may also stretch others.", "The lines are at their harmonic, transverse frequencies. Stability away from Γ wasn't calculated. Intensities are areas, averaged over directions and for a mole of the formula as it's written. A relative one has the largest as 100, and is null where symmetry forbids the line. Brackets give the direction of the field that is absorbed. Only the main shares of the kinetic energy are given.", "Harmonic stretches of bonds to H lie several per cent above the real ones.", "The remaining notes are on the crystal's structure and ground state.", "The gap in r²SCAN is typically 20 to 30% too narrow, by our tests."], "values": {"infrared_active_lines": 42, "strongest_line_cm-1": 3308, "its_intensity_km_per_mol": 1258, "total_intensity_km_per_mol": 4117, "highest_polar_longitudinal_frequency_cm-1": 3444, "lines": [{"frequency_cm-1": 66, "symmetry": "A", "relative_intensity": null, "raman_active": true, "kinetic_energy": "Zn 68%, O 30%"}, {"frequency_cm-1": 90, "symmetry": "A", "relative_intensity": null, "raman_active": true, "kinetic_energy": "Zn 86%"}, {"frequency_cm-1": 112, "symmetry": "B1 (∥ c)", "relative_intensity": 0, "raman_active": true, "kinetic_energy": "Zn 54%, O 44%"}, {"frequency_cm-1": 123, "symmetry": "B1 (∥ c)", "relative_intensity": 0, "raman_active": true, "kinetic_energy": "Zn 71%, O 27%"}, {"frequency_cm-1": 126, "symmetry": "B3 (∥ a)", "relative_intensity": 0, "raman_active": true, "kinetic_energy": "Zn 82%, O 17%"}, {"frequency_cm-1": 133, "symmetry": "B2 (∥ b)", "relative_intensity": 0, "raman_active": true, "kinetic_energy": "Zn 75%, O 24%"}, {"frequency_cm-1": 141, "symmetry": "B2 (∥ b)", "relative_intensity": 0, "raman_active": true, "kinetic_energy": "Zn 83%, O 16%"}, {"frequency_cm-1": 151, "symmetry": "A", "relative_intensity": null, "raman_active": true, "kinetic_energy": "O 78%, Zn 18%", "motion": "shifts OH groups"}, {"frequency_cm-1": 153, "symmetry": "A", "relative_intensity": null, "raman_active": true, "kinetic_energy": "Zn 76%, O 23%"}, {"frequency_cm-1": 154, "symmetry": "B3 (∥ a)", "relative_intensity": 0, "raman_active": true, "kinetic_energy": "Zn 75%, O 23%"}, {"frequency_cm-1": 192, "symmetry": "B2 (∥ b)", "relative_intensity": 2, "raman_active": true, "kinetic_energy": "O 79%, Zn 17%", "motion": "shifts OH groups"}, {"frequency_cm-1": 205, "symmetry": "B3 (∥ a)", "relative_intensity": 5, "raman_active": true, "kinetic_energy": "O 77%, Zn 19%", "motion": "shifts OH groups"}, {"frequency_cm-1": 223, "symmetry": "B1 (∥ c)", "relative_intensity": 6, "raman_active": true, "kinetic_energy": "O 63%, Zn 32%", "motion": "shifts OH groups"}, {"frequency_cm-1": 244, "symmetry": "B3 (∥ a)", "relative_intensity": 0, "raman_active": true, "kinetic_energy": "O 91%", "motion": "shifts OH groups"}, {"frequency_cm-1": 253, "symmetry": "A", "relative_intensity": null, "raman_active": true, "kinetic_energy": "O 87%", "motion": "shifts OH groups"}, {"frequency_cm-1": 262, "symmetry": "B1 (∥ c)", "relative_intensity": 0, "raman_active": true, "kinetic_energy": "O 77%, Zn 21%", "motion": "shifts OH groups"}, {"frequency_cm-1": 291, "symmetry": "B2 (∥ b)", "relative_intensity": 1, "raman_active": true, "kinetic_energy": "O 94%", "motion": "shifts OH groups"}, {"frequency_cm-1": 382, "symmetry": "B2 (∥ b)", "relative_intensity": 5, "raman_active": true, "kinetic_energy": "O 76%, Zn 19%", "motion": "shifts OH groups"}, {"frequency_cm-1": 384, "symmetry": "A", "relative_intensity": null, "raman_active": true, "kinetic_energy": "O 92%", "motion": "shifts OH groups"}, {"frequency_cm-1": 399, "symmetry": "B2 (∥ b)", "relative_intensity": 0, "raman_active": true, "kinetic_energy": "O 75%, Zn 20%", "motion": "shifts OH groups"}, {"frequency_cm-1": 401, "symmetry": "B3 (∥ a)", "relative_intensity": 8, "raman_active": true, "kinetic_energy": "O 78%, Zn 18%", "motion": "shifts OH groups"}, {"frequency_cm-1": 401, "symmetry": "B1 (∥ c)", "relative_intensity": 7, "raman_active": true, "kinetic_energy": "O 75%, Zn 21%", "motion": "shifts OH groups"}, {"frequency_cm-1": 410, "symmetry": "B3 (∥ a)", "relative_intensity": 0, "raman_active": true, "kinetic_energy": "O 77%, Zn 20%", "motion": "shifts OH groups"}, {"frequency_cm-1": 411, "symmetry": "A", "relative_intensity": null, "raman_active": true, "kinetic_energy": "O 82%", "motion": "shifts OH groups"}, {"frequency_cm-1": 421, "symmetry": "B1 (∥ c)", "relative_intensity": 0, "raman_active": true, "kinetic_energy": "O 75%, Zn 22%", "motion": "shifts OH groups"}, {"frequency_cm-1": 475, "symmetry": "A", "relative_intensity": null, "raman_active": true, "kinetic_energy": "O 82%", "motion": "shifts OH groups"}, {"frequency_cm-1": 483, "symmetry": "A", "relative_intensity": null, "raman_active": true, "kinetic_energy": "O 82%", "motion": "shifts OH groups"}, {"frequency_cm-1": 487, "symmetry": "B3 (∥ a)", "relative_intensity": 4, "raman_active": true, "kinetic_energy": "O 84%", "motion": "shifts OH groups"}, {"frequency_cm-1": 491, "symmetry": "B1 (∥ c)", "relative_intensity": 2, "raman_active": true, "kinetic_energy": "O 82%", "motion": "shifts OH groups"}, {"frequency_cm-1": 499, "symmetry": "B2 (∥ b)", "relative_intensity": 7, "raman_active": true, "kinetic_energy": "O 85%", "motion": "shifts OH groups"}, {"frequency_cm-1": 517, "symmetry": "B2 (∥ b)", "relative_intensity": 1, "raman_active": true, "kinetic_energy": "O 85%", "motion": "shifts OH groups"}, {"frequency_cm-1": 521, "symmetry": "B3 (∥ a)", "relative_intensity": 0, "raman_active": true, "kinetic_energy": "O 90%", "motion": "shifts OH groups"}, {"frequency_cm-1": 544, "symmetry": "B1 (∥ c)", "relative_intensity": 0, "raman_active": true, "kinetic_energy": "O 97%", "motion": "shifts OH groups"}, {"frequency_cm-1": 790, "symmetry": "B1 (∥ c)", "relative_intensity": 8, "raman_active": true, "kinetic_energy": "H 93%", "motion": "turns OH groups"}, {"frequency_cm-1": 800, "symmetry": "B3 (∥ a)", "relative_intensity": 0, "raman_active": true, "kinetic_energy": "H 94%", "motion": "turns OH groups"}, {"frequency_cm-1": 821, "symmetry": "B2 (∥ b)", "relative_intensity": 2, "raman_active": true, "kinetic_energy": "H 95%", "motion": "turns OH groups"}, {"frequency_cm-1": 829, "symmetry": "A", "relative_intensity": null, "raman_active": true, "kinetic_energy": "H 95%", "motion": "turns OH groups"}, {"frequency_cm-1": 959, "symmetry": "B1 (∥ c)", "relative_intensity": 0, "raman_active": true, "kinetic_energy": "H 98%", "motion": "turns OH groups"}, {"frequency_cm-1": 961, "symmetry": "B3 (∥ a)", "relative_intensity": 0, "raman_active": true, "kinetic_energy": "H 97%", "motion": "turns OH groups"}, {"frequency_cm-1": 966, "symmetry": "A", "relative_intensity": null, "raman_active": true, "kinetic_energy": "H 96%", "motion": "turns OH groups"}, {"frequency_cm-1": 986, "symmetry": "B2 (∥ b)", "relative_intensity": 2, "raman_active": true, "kinetic_energy": "H 94%", "motion": "turns OH groups"}, {"frequency_cm-1": 1057, "symmetry": "A", "relative_intensity": null, "raman_active": true, "kinetic_energy": "H 94%", "motion": "turns OH groups"}, {"frequency_cm-1": 1063, "symmetry": "B2 (∥ b)", "relative_intensity": 1, "raman_active": true, "kinetic_energy": "H 95%", "motion": "turns OH groups"}, {"frequency_cm-1": 1086, "symmetry": "B1 (∥ c)", "relative_intensity": 7, "raman_active": true, "kinetic_energy": "H 94%", "motion": "turns OH groups"}, {"frequency_cm-1": 1088, "symmetry": "B3 (∥ a)", "relative_intensity": 7, "raman_active": true, "kinetic_energy": "H 93%", "motion": "turns OH groups"}, {"frequency_cm-1": 1111, "symmetry": "A", "relative_intensity": null, "raman_active": true, "kinetic_energy": "H 95%", "motion": "turns OH groups"}, {"frequency_cm-1": 1124, "symmetry": "B2 (∥ b)", "relative_intensity": 3, "raman_active": true, "kinetic_energy": "H 96%", "motion": "turns OH groups"}, {"frequency_cm-1": 1172, "symmetry": "B1 (∥ c)", "relative_intensity": 3, "raman_active": true, "kinetic_energy": "H 97%", "motion": "turns OH groups"}, {"frequency_cm-1": 1178, "symmetry": "B3 (∥ a)", "relative_intensity": 0, "raman_active": true, "kinetic_energy": "H 96%", "motion": "turns OH groups"}, {"frequency_cm-1": 3255, "symmetry": "A", "relative_intensity": null, "raman_active": true, "kinetic_energy": "H 94%", "motion": "stretches O–H"}, {"frequency_cm-1": 3257, "symmetry": "B2 (∥ b)", "relative_intensity": 26, "raman_active": true, "kinetic_energy": "H 94%", "motion": "stretches O–H"}, {"frequency_cm-1": 3294, "symmetry": "B1 (∥ c)", "relative_intensity": 34, "raman_active": true, "kinetic_energy": "H 94%", "motion": "stretches O–H"}, {"frequency_cm-1": 3308, "symmetry": "B3 (∥ a)", "relative_intensity": 100, "raman_active": true, "kinetic_energy": "H 94%", "motion": "stretches O–H"}, {"frequency_cm-1": 3367, "symmetry": "B1 (∥ c)", "relative_intensity": 21, "raman_active": true, "kinetic_energy": "H 94%", "motion": "stretches O–H"}, {"frequency_cm-1": 3379, "symmetry": "B3 (∥ a)", "relative_intensity": 3, "raman_active": true, "kinetic_energy": "H 94%", "motion": "stretches O–H"}, {"frequency_cm-1": 3385, "symmetry": "A", "relative_intensity": null, "raman_active": true, "kinetic_energy": "H 94%", "motion": "stretches O–H"}, {"frequency_cm-1": 3397, "symmetry": "B2 (∥ b)", "relative_intensity": 60, "raman_active": true, "kinetic_energy": "H 94%", "motion": "stretches O–H"}]}, "structure": {"cell": {"a": 4.921, "b": 5.236, "c": 8.063}, "sites": [["Zn", "4a", 0.0617, 0.1561, 0.1268], ["O", "4a", 0.1349, 0.6107, 0.5821], ["O", "4a", 0.1872, 0.836, 0.2201], ["H", "4a", 0.143, 0.1376, 0.7827], ["H", "4a", 0.1953, 0.4366, 0.6086]], "relaxed_in": "r²SCAN", "starting_structure": "a calculated one from the Materials Project"}, "ground_state": {"method": "r²SCAN", "program": "dft", "energy_above_hull_meV_per_atom": 1, "magnetic_order": "none"}, "notes_on_the_results": {"notes": ["The Born charges, as means over directions and each element's atoms, are 1.93 for Zn, −1.52 for O and 0.55 for H. A line's dipole needn't follow from the mean Born charges, since their principal values run from 0.19 to 1.24 for H."]}, "run_times": {"this_property": ["r²SCAN DFPT Γ-point phonons, permittivity and Born charges with their ground state (20 atoms, 48 k-points, further k-points of its own for the field's response): 26 s on 16 vCPUs (AMD EPYC)."]}}